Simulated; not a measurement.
{"formula": "Mn2AmCmO6", "space_group": "Pmn2_1", "property": "plasma frequency and Fermi velocity", "method": {"name": "r²SCAN+U (U = 1.7 eV on Mn)", "program": "The DFT code and BoltzTraP2 26.3.1", "known_error": "In our tests on 28 metals, its plasma frequencies missed the measured ones by 13% in the median and were mostly too high, most of all in the magnets Fe and FeSn, at 1.7 and 2.6 times the measured."}, "notes": ["BoltzTraP2 interpolated the bands from 390 irreducible k-points. The sums over the Fermi surface are at 300 K, without spin–orbit coupling. The plasma frequency is Drude's, unscreened. All electrons are taken to have one mean free path λ, which isn't calculated. Correlations that make electrons heavier are left out.", "In reality an actinide's 5f bands are much changed by spin–orbit coupling and by correlation, which are left out, so these figures are only a rough guide wherever those bands reach the Fermi level.", "These figures depend on the U, and this method can leave a real Mott insulator metallic.", "These are the figures of the magnetic order that is given, and can change much with that order.", "The remaining notes are on the crystal's structure and ground state.", "Nearly all the compounds of Am and Cm from which the hull is built are copies of like elements' compounds, so a missing competing phase is likelier than usual.", "A partly filled 5f shell has several states in r²SCAN, and a calculation can end in one that is up to 0.1 eV per atom above the lowest, with another gap and another ranking of the magnetic orders. In our tests against measurement, r²SCAN bound trivalent americium too weakly, by about 0.8 eV for each Am atom, and tetravalent by 0.4. So it can make americium divalent where it really isn't.", "The ground state's moments on americium are the spins alone, without the orbital moments that spin–orbit coupling brings. In trivalent americium, the usual kind, the orbital moment cancels the spin, so americium may really have no moment.", "r²SCAN puts the filled 5f levels of americium too high and the empty ones too low, which can close a gap, and then makes its magnetic order unreliable.", "r²SCAN+U can choose the wrong magnetic order, or give one to a crystal that really has none."], "caution": "Some of these results are doubtful; see the notes after them.", "structure": {"cell": {"a": 7.534, "b": 5.879, "c": 5.403}, "sites": [["Mn", "4b", 0.2498, 0.2475, 0], ["Am", "2a", 0, 0.8192, 0.0105], ["Cm", "2a", 0, 0.3263, 0.4855], ["O", "2a", 0, 0.2244, 0.906], ["O", "2a", 0, 0.7235, 0.5933], ["O", "4b", 0.2043, 0.5727, 0.2103], ["O", "4b", 0.2055, 0.0739, 0.2941]], "relaxed_in": "r²SCAN+U (U = 1.7 eV on Mn)", "starting_structure": "a guess, made by putting other elements into another crystal's structure, with its cell estimated from like compounds, by learned potentials and a fit to DFT's volumes"}, "values": {"plasma_frequency_eV": 0.18, "rms_fermi_velocity_1e5_m_per_s": 0.89, "resistivity_times_mean_free_path_1e-16_ohm_m2": null, "lowest_plasma_frequency_eV": 0.11, "highest_plasma_frequency_eV": 0.27, "resistivity_times_mean_free_path_along_best_axis_1e-16_ohm_m2": 842, "resistivity_times_mean_free_path_along_worst_axis_1e-16_ohm_m2": null, "spin_polarisation_of_current_percent": -58}, "ground_state": {"method": "r²SCAN+U", "program": "dft", "energy_above_hull_meV_per_atom": 9, "magnetic_order": "ferrimagnetic", "kind_of_order_is_decided_in_this_method": false}, "notes_on_the_results": {"notes": ["The plasma frequency is 0.27 eV along a, 0.12 along b and 0.11 along c, with a root mean square of 0.18.", "The resistivity times λ is 842 × 10⁻¹⁶ Ω m² along a, 2400 along b and 2800 along c, with a harmonic mean of 1500. A product of over 999 isn't given as a value, since it is only rough, and the k-mesh's noise can make it far too low.", "The mean plasma frequency is 0.08 eV for the majority spin and 0.16 eV for the minority spin, which add in squares. In these sums the two spins have 0.01 and 0.01 states per eV and atom, with root-mean-square velocities of 0.56 and 1.16 × 10⁵ m/s. With one relaxation time, the current's spin polarisation is 58%, in favour of the minority spin.", "A plasma frequency under 0.2 eV may be mostly the k-mesh's noise.", "In this method it has few carriers, whose number rests on a slight overlap of the bands, so these figures are only rough.", "The remaining notes are on the crystal's structure and ground state.", "The crystal comes out as a metal with its U, which suits insulators: a U favours moments, and an order of charges or orbitals that would open a gap can be missed.", "Spin–orbit coupling takes the ground state's density of states at the Fermi level from 0.03 to 0.24 per eV per atom."]}, "run_times": {"this_property": ["r²SCAN+U single point with band energies, 5 runs (20 atoms, 392 k-points, spin-polarised): from 3.0 min (bands at 70 k-points) to 5.4 min (bands at 390 k-points) on 16 vCPUs (Intel Xeon), summing to 23 min.", "BoltzTraP2, band interpolation and Boltzmann transport, 3 runs (20 atoms, 10 bands): from 4 s (70 irreducible k-points) to 5 s (390 irreducible k-points) on 4 vCPUs (Intel Xeon), summing to 13 s.", "Together these used 6.0 vCPU-hours."]}}